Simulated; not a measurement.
{"formula": "Ca2Pd6Ge", "space_group": "C2/m", "property": "plasma frequency and Fermi velocity", "method": {"name": "r²SCAN", "program": "The DFT code and BoltzTraP2 26.3.1", "known_error": "In our tests on 28 metals, its plasma frequencies missed the measured ones by 13% in the median and were mostly too high, most of all in the magnets Fe and FeSn, at 1.7 and 2.6 times the measured."}, "notes": ["BoltzTraP2 interpolated the bands from 889 irreducible k-points. The sums over the Fermi surface are at 300 K, without spin–orbit coupling. The plasma frequency is Drude's, unscreened. All electrons are taken to have one mean free path λ, which isn't calculated. Correlations that make electrons heavier are left out."], "values": {"plasma_frequency_eV": 3.58, "rms_fermi_velocity_1e5_m_per_s": 5.88, "resistivity_times_mean_free_path_1e-16_ohm_m2": 23.4, "lowest_plasma_frequency_eV": 3.24, "highest_plasma_frequency_eV": 4.16, "resistivity_times_mean_free_path_along_best_axis_1e-16_ohm_m2": 17.6, "resistivity_times_mean_free_path_along_worst_axis_1e-16_ohm_m2": 28.8}, "structure": {"cell": {"a": 9.801, "b": 5.653, "c": 6.058, "beta": 105.15}, "sites": [["Ca", "4i", 0.3588, 0, 0.1614], ["Pd", "4i", 0.1181, 0, 0.692], ["Pd", "8j", 0.1365, 0.2569, 0.3105], ["Ge", "2a", 0, 0, 0]], "relaxed_in": "r²SCAN", "starting_structure": "a calculated one from the Alexandria database"}, "ground_state": {"method": "r²SCAN", "program": "dft", "energy_above_hull_meV_per_atom": 34, "magnetic_order": "none"}, "notes_on_the_results": {"notes": ["The plasma frequency is 4.16 eV at 20° from the normal to the bc plane, 3.26 at 20° from c and 3.24 along b, with a root mean square of 3.58. On their own k-mesh, these sums have 0.26 states per eV and atom at the Fermi level.", "The resistivity times λ is 17.6 × 10⁻¹⁶ Ω m² at 18° from the normal to the bc plane, 27.1 at 18° from c and 28.8 along b, with a harmonic mean of 23.4.", "The remaining notes are on the crystal's structure and ground state.", "The crystal lies 34 meV per atom above another structure of this formula, one built by analogy with a form of Ca₂Pd₆Si, in space group R-3m."]}, "run_times": {"this_property": ["r²SCAN single point with band energies, 5 runs (9 atoms, 288 k-points): from 14 s (bands at 129 k-points) to 26 s (bands at 889 k-points) on 16 vCPUs (AMD EPYC), summing to 96 s.", "BoltzTraP2, band interpolation and Boltzmann transport, 3 runs (9 atoms, 6 bands): from 7 s (889 irreducible k-points) to 8 s (355 irreducible k-points) on 4 vCPUs (AMD EPYC), summing to 23 s.", "Together these used 27 vCPU-minutes."]}}